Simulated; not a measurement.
{"formula": "Cu2CdSiSe4", "space_group": "Pmn2_1", "property": "point defect", "of": {"defect": "Mg on Cu's site"}, "method": {"name": "HSE06 supercell at one k-point, with the atoms held where r²SCAN left them after a search in PBEsol, and corrected for its size", "program": "VASP 6.6.1, with our DFT code for the band gap and the permittivities, and pydefect 0.10.1 for the correction", "known_error": "Twenty donors' levels were 0.13 eV from measured ones on average, but the eight deeper than 0.1 eV were 0.3 off and the worst 1.2."}, "notes": ["Charges from +1 to −1 were calculated, in a supercell of 48 atoms whose images lie 9.5 Å apart. There, at one mean-value k-point, away from Γ, VASP relaxed eight defect structures with PBEsol, and then, with r²SCAN, the best at each charge that the defect held. A relaxation stops, often at its first step in the second functional, once it is predicted to gain under 4 meV more in the first or 8 meV in the second, and that gain is counted. One that runs out of steps may have up to 50 meV left. The size correction (after Kumagai and Oba) uses a static permittivity of 10.0 to 11.0 by axis.", "A DX centre isn't ruled out, since the search has missed that deep state of charge −1 in other such donors. Only the nearest neighbours are listed, so longer bonds may be left out.", "A shallow level's depth isn't the hybrid's own, since the model takes its mass and permittivity from the study in r²SCAN.", "The remaining notes are on the crystal's structure and ground state.", "r²SCAN puts Cu's and Ag's filled d levels too high, so such a compound's gap is typically 0.6 to 1.1 eV too narrow, and can close."], "caution": "Some of these results are doubtful; see the notes after them.", "values": {"host_band_gap_eV": 1.57, "stable_charges": [1, 0], "further_charges_may_be_stable": true, "transition_levels": [{"charges": "+1/0", "above_valence_band_eV": 1.55, "below_conduction_band_eV": 0.02, "kind": "shallow donor"}]}, "structure": {"cell": {"a": 8.016, "b": 6.809, "c": 6.569}, "sites": [["Cu", "4b", 0.2521, 0.1755, 0], ["Cd", "2a", 0, 0.6514, 0.0052], ["Si", "2a", 0, 0.3218, 0.5073], ["Se", "2a", 0, 0.2924, 0.1576], ["Se", "2a", 0, 0.6474, 0.6003], ["Se", "4b", 0.2277, 0.1572, 0.635]], "relaxed_in": "r²SCAN", "starting_structure": "a calculated one from the Materials Project"}, "ground_state": {"method": "r²SCAN", "program": "our DFT code", "energy_above_hull_meV_per_atom": 0, "magnetic_order": "none"}, "notes_on_the_results": {"notes": ["VASP then ran HSE06 on two of the defect's structures and on the perfect cell, with the atoms held. Those are the states that were stable in r²SCAN or might become so, and the hybrid hasn't tested any other charge. The valence-band top is the perfect cell's highest level, moved by r²SCAN's step from its k-point to the true top, and the gap of 1.6 eV is HSE06's by our DFT code.", "As the Fermi level rises through the gap, the defect's charge goes from +1 to 0. (+1/0) is shallow: no deeper state of its electron was found, and a hydrogen-like model with a calculated band mass of 0.14 free-electron masses binds it by roughly 0.017 eV. No negative state was found to be stable in the gap.", "Counting from the valence-band top, the study from r²SCAN's energies, in the same gap, has (+1/0) shallow, about 0.017 eV from the conduction-band bottom by a hydrogen-like model.", "At a charge of +1, it has 4 Se at 2.54 Å, where Cu had 4 Se at 2.41 to 2.44 Å.", "In HSE06 some of the charge is in a band at a charge of 0, so that state is left out.", "These further numbers aren't settled. A state at a charge of 0 isn't counted, since some of the charge is in a band. If it is counted, then by HSE06's own states, at +1 and 0, (+1/0) lies 0.58 eV inside the conduction band. The energy of so spread an electron depends on the cell. At its one k-point, the perfect crystal's lowest empty level lies 0.87 eV above the conduction-band bottom, and the electron gains up to 0.12 eV by exchange with itself."]}, "run_times": {"this_property": ["Our DFT code, r²SCAN single point (16 atoms, 36 k-points): 22 s on 4 vCPUs (AMD EPYC).", "Our DFT code, HSE06 single point with band energies (16 atoms, 54 k-points, bands at 1 k-point): 3.5 min on 16 vCPUs (AMD EPYC).", "Our DFT code, r²SCAN single point with band energies (16 atoms, 54 k-points, bands at 4 k-points): 33 s on 4 vCPUs (AMD EPYC).", "Our DFT code, r²SCAN DFPT Γ-point phonons, permittivity and Born charges with their ground state (16 atoms, 120 k-points, further k-points of its own for the field's response): 5.0 min on 16 vCPUs (AMD EPYC).", "pydefect, finite-size charge corrections, 8 runs: 2 s each on 4 vCPUs, summing to 16 s.", "Its runs, timed or not, include those on the perfect crystal, and the semilocal search for the defect's structures."]}}